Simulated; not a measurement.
{"material": "amorphous In₆₂Mg₁₆Zn₁₄Sn₈ oxide", "family": "amorphous oxide semiconductors", "design": {"base": "In", "second": "Mg", "second_percent": 16, "third": "Sn", "third_percent": 8, "fourth": "Zn", "fourth_percent": 14}, "nominal_atomic_percent": {"In": 25.94, "Mg": 6.69, "O": 58.16, "Sn": 3.35, "Zn": 5.86}, "method": "One cell of this glass, which learned potentials quenched from the melt and DFT then relaxed. One cell's values scatter about the glass's. Springs kept the hot anions from pairing. So fast a quench leaves more disorder than a real glass has, and the composition may really crystallise or unmix. VASP then calculated the cells in r²SCAN+rVV10 at one k-point, without spin. A cell counts as relaxed if no force is over 0.15 eV/Å. A learned potential proposes how the ions follow a strain or a field, and directions in which it slides are pinned. That can leave one cell's modulus a fifth too high. The moduli are Voigt's averages, an upper bound. Neighbours are counted within 1.32 times the cation's usual distance to its three nearest anions, and their means are over the cations. The mean bond length averages each kind of bond's median. The formation energy is from the elements' crystals and molecules, whose runs had their own cutoff and k-meshes, with no correction. The electrons' responses are plain r²SCAN's. The spectrum is of independent electrons on a finer mesh, with the empty bands raised by HSE06's shift. Tauc's line is fitted where α is 30,000 to 200,000 per cm, and no gap is given where it ends well below the cells' lowest transitions. The index is at 633 nm, from ε∞ in a finite field, with that spectrum's dispersion.", "check_against_measurements": {"summary": "Against measurements on dense films and bulk glasses of oxides and oxynitrides, this method's mean error, and its root-mean-square error in a change, were: density 1% low and 5% (45 cases); Young's modulus 18% low and 21% (29 cases); index 1% high and 3% (34 cases); dielectric constant κ 3% low and 37% (76 cases); Tauc gap 13% low and 23% (31 cases, and 1 with no value). Over amorphous materials of all sorts, they were 1% high and 2% for 50 bond lengths, and 1% high and 13% for 53 coordination numbers. No formation energy or thermal conductivity was compared.", "properties": {"density": {"bar": "met", "least_change_taken_as_resolved": "12%"}, "Young's modulus": {"bar": "missed, with an error in a change of 21% (23% among films), against a bar of 11% and 64% for predicting no change", "least_change_taken_as_resolved": "26%"}, "refractive index": {"bar": "missed, with an error in a change of 4.1% among films, against a bar of 3.5% and 19% for predicting no change", "least_change_taken_as_resolved": "7%"}, "dielectric constant κ": {"bar": "missed, with an error in a change of 37% (45% among films), against a bar of 15% and 90% for predicting no change", "least_change_taken_as_resolved": "57%"}, "mean bond length": {"bar": "missed, with an error in a change of 2.7% among films, against a bar of 2% and 22% for predicting no change", "least_change_taken_as_resolved": "4%"}, "mean coordination number": {"bar": "missed, with an error in a change of 13% (15% among films), against a bar of 10% and 69% for predicting no change", "least_change_taken_as_resolved": "17%"}}}, "atoms_in_the_cell": {"In": 26, "Mg": 6, "O": 57, "Sn": 3, "Zn": 6}, "density_g_per_cm3": 6.377, "youngs_modulus_gpa": 112.121, "mean_coordination": 5.317, "mean_bond_length_angstrom": 2.115, "formation_energy_ev_per_atom": -1.916, "bulk_modulus_gpa": 118.663, "shear_modulus_gpa": 41.758, "failures": [], "structure_from_the_learned_potential": {"cubic_cell_side_angstrom": 10.787, "positions_angstrom": {"In": [[1.631, 10.567, 9.154], [1.994, 8.267, 0.53], [6.772, 1.352, 9.408], [9.446, 9.934, 8.608], [5.051, 7.343, 1.26], [8.06, 4.126, 4.421], [7.582, 9.697, 1.049], [10.456, 5.225, 0.322], [8.512, 7.239, 5.737], [3.177, 3.55, 4.915], [0.816, 9.184, 5.786], [8.841, 0.022, 4.11], [10.621, 6.981, 8.356], [4.133, 0.186, 0.552], [4.722, 8.611, 8.749], [2.641, 5.804, 2.673], [3.725, 10.675, 5.983], [3.159, 2.615, 8.455], [3.025, 6.43, 6.338], [5.708, 1.056, 3.801], [5.638, 4.322, 9.956], [7.77, 7.194, 9.505], [0.687, 1.575, 6.429], [3.291, 8.843, 3.628], [6.781, 9.838, 6.343], [10.28, 7.854, 2.87]], "Mg": [[10.512, 0.236, 1.187], [5.286, 3.686, 2.0], [8.409, 4.501, 7.938], [5.586, 3.126, 6.534], [2.661, 5.86, 9.557], [6.204, 7.842, 4.121]], "O": [[10.298, 0.017, 5.684], [2.789, 1.413, 10.193], [2.418, 0.711, 7.379], [3.747, 4.101, 3.013], [2.196, 10.502, 4.398], [10.119, 4.534, 4.259], [2.004, 3.3, 6.794], [9.598, 9.774, 2.412], [6.719, 5.447, 8.596], [8.931, 1.103, 0.292], [1.363, 2.472, 4.344], [3.255, 6.513, 0.651], [2.796, 8.427, 5.792], [0.744, 9.848, 0.114], [7.381, 3.716, 6.295], [6.05, 5.363, 1.1], [1.923, 5.378, 4.84], [6.728, 3.061, 3.171], [5.085, 10.16, 7.486], [3.954, 6.757, 8.214], [0.959, 1.698, 1.754], [1.572, 7.726, 2.612], [6.788, 8.095, 2.156], [1.353, 5.831, 7.492], [7.881, 9.029, 4.759], [9.289, 1.945, 3.333], [0.97, 6.756, 10.146], [8.695, 8.94, 10.293], [7.57, 6.137, 4.064], [8.198, 2.752, 8.795], [3.764, 9.205, 1.616], [4.479, 1.898, 5.392], [3.217, 9.408, 9.85], [0.554, 8.978, 7.914], [7.801, 0.199, 7.87], [9.233, 5.722, 9.451], [4.143, 1.347, 2.339], [0.475, 3.588, 9.986], [10.039, 3.036, 6.659], [10.446, 7.718, 4.915], [7.286, 0.939, 5.338], [3.516, 4.131, 9.9], [4.473, 4.77, 6.215], [7.202, 0.457, 2.429], [6.017, 10.61, 10.556], [4.379, 7.067, 3.418], [5.294, 2.591, 8.403], [1.177, 4.505, 1.778], [6.327, 2.699, 0.422], [9.532, 5.705, 6.757], [5.943, 7.816, 10.17], [8.725, 8.077, 7.748], [9.249, 3.819, 1.564], [5.102, 9.863, 4.532], [10.687, 0.86, 8.555], [9.41, 6.636, 1.519], [6.321, 7.586, 6.224]], "Sn": [[0.358, 4.669, 6.072], [7.966, 2.249, 1.668], [0.049, 3.199, 2.891]], "Zn": [[5.658, 6.049, 7.119], [9.894, 2.322, 9.622], [1.849, 2.926, 0.376], [2.334, 1.19, 3.105], [8.309, 1.944, 6.826], [7.632, 6.186, 2.053]]}}, "structure_relaxed_by_dft": {"cubic_cell_side_angstrom": 10.766, "positions_angstrom": {"In": [[1.642, 10.555, 9.129], [1.987, 8.253, 0.52], [6.756, 1.341, 9.384], [9.437, 9.919, 8.629], [5.042, 7.311, 1.261], [8.04, 4.109, 4.424], [7.57, 9.667, 1.055], [10.439, 5.207, 0.305], [8.497, 7.23, 5.727], [3.166, 3.549, 4.905], [0.809, 9.171, 5.768], [8.817, 0.027, 4.099], [10.606, 6.979, 8.337], [4.143, 0.188, 0.547], [4.732, 8.591, 8.73], [2.617, 5.8, 2.673], [3.722, 10.648, 5.979], [3.137, 2.623, 8.449], [3.029, 6.433, 6.321], [5.695, 1.056, 3.794], [5.631, 4.306, 9.936], [7.761, 7.162, 9.51], [0.677, 1.575, 6.412], [3.274, 8.831, 3.617], [6.788, 9.812, 6.351], [10.242, 7.835, 2.859]], "Mg": [[10.495, 0.237, 1.178], [5.254, 3.653, 1.994], [8.4, 4.487, 7.922], [5.572, 3.109, 6.52], [2.657, 5.845, 9.536], [6.187, 7.832, 4.115]], "O": [[10.266, 0.022, 5.669], [2.798, 1.405, 10.173], [2.41, 0.709, 7.356], [3.715, 4.085, 2.995], [2.177, 10.488, 4.386], [10.099, 4.522, 4.246], [1.996, 3.301, 6.786], [9.583, 9.759, 2.403], [6.715, 5.433, 8.589], [8.907, 1.087, 0.279], [1.351, 2.473, 4.339], [3.244, 6.494, 0.651], [2.802, 8.43, 5.796], [0.725, 9.825, 0.088], [7.36, 3.715, 6.299], [6.042, 5.333, 1.094], [1.923, 5.385, 4.821], [6.705, 3.055, 3.165], [5.086, 10.162, 7.489], [3.954, 6.731, 8.204], [0.96, 1.701, 1.739], [1.559, 7.726, 2.608], [6.779, 8.063, 2.158], [1.354, 5.833, 7.467], [7.869, 9.008, 4.739], [9.264, 1.943, 3.316], [0.967, 6.743, 10.125], [8.692, 8.9, 10.291], [7.558, 6.123, 4.063], [8.176, 2.757, 8.804], [3.762, 9.192, 1.612], [4.462, 1.892, 5.38], [3.215, 9.379, 9.823], [0.555, 8.968, 7.89], [7.798, 0.199, 7.867], [9.225, 5.698, 9.42], [4.143, 1.366, 2.32], [0.518, 3.587, 9.938], [10.011, 3.042, 6.659], [10.434, 7.69, 4.906], [7.266, 0.94, 5.333], [3.499, 4.115, 9.923], [4.465, 4.757, 6.2], [7.18, 0.45, 2.421], [6.014, 10.567, 10.523], [4.359, 7.046, 3.423], [5.272, 2.594, 8.389], [1.165, 4.505, 1.766], [6.289, 2.67, 0.422], [9.509, 5.701, 6.742], [5.937, 7.791, 10.161], [8.685, 8.078, 7.739], [9.22, 3.81, 1.538], [5.089, 9.844, 4.518], [10.67, 0.866, 8.53], [9.389, 6.613, 1.5], [6.295, 7.586, 6.214]], "Sn": [[0.358, 4.67, 6.055], [7.937, 2.242, 1.653], [0.045, 3.193, 2.875]], "Zn": [[5.664, 6.026, 7.103], [9.893, 2.333, 9.601], [1.899, 2.958, 0.386], [2.334, 1.198, 3.09], [8.299, 1.932, 6.823], [7.621, 6.141, 2.052]]}}, "run_times": ["melt and quench on the learned potential PET-MAD-S 1.6 (with VASP's single points, to correct its pressure), 6 runs (98 to 101 atoms): 1,955 to 7,626 s each on 16 vCPUs (AMD EPYC, Intel Xeon).", "r²SCAN+rVV10 relaxation in VASP, 6 runs (98 to 101 atoms): 400 to 4,455 s each on 16 vCPUs (AMD EPYC, Intel Xeon).", "r²SCAN response to a field in VASP, 4 runs (100 to 101 atoms): 1,454 to 3,117 s each on 16 vCPUs (AMD EPYC, Intel Xeon).", "r²SCAN+rVV10 force constants in VASP, 4 runs (100 to 101 atoms): 829 to 2,022 s each on 16 vCPUs (AMD EPYC, Intel Xeon).", "r²SCAN+rVV10 elastic constants in VASP, 6 runs (98 to 101 atoms): 1,125 to 4,073 s each on 16 vCPUs (AMD EPYC, Intel Xeon).", "HSE06 levels in VASP, 4 runs (100 to 101 atoms): 159 to 268 s each on 16 vCPUs (AMD EPYC, Intel Xeon).", "r²SCAN optical spectrum in VASP, 4 runs (100 to 101 atoms): 985 to 2,073 s each on 16 vCPUs (AMD EPYC)."]}